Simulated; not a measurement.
{"formula": "Ti5Mn2Ga", "space_group": "I4/mmm", "property": "optical response and colour of a metal", "method": {"name": "r²SCAN", "program": "dft", "known_error": "In our tests on 21 metals, its reflectance near 633 nm missed the measured one by 4 percentage points in the median, but by 19 to 28 in copper, TiN and AuAl₂, and in an earlier test by 38 in VN."}, "notes": ["The spectrum is that of independent particles, without local fields or spin–orbit coupling. The free electrons' damping isn't calculated, but taken as 0.1 eV. The transitions between bands are smeared by 0.1 eV, and their lifetimes, which would smooth peaks and dips, are left out.", "A reflectance is a flat surface's at normal incidence, and the colour is that of its mirror reflection in daylight. They and ε are means over polarisations. The film is free-standing and has that mean ε, and the sunlight is AM1.5G. The sphere is far smaller than the wavelength, and a value for a range is a mean over photon energy. The dip is the lowest clear local minimum from 390 to 750 nm, and its place is only rough.", "These are the figures of the magnetic order that is given, and can change much with that order. The plasma energy and colour can be far off if the moments are false.", "The lowest plasmon is taken as the first energy at which ε₁ rises through zero with an ε₂ under 2, or under 5 if that zero is sharp. The strongest peak of energy loss can lie far higher. Over 8 eV ε₁ often grazes zero, so the plasmon can be many eV wide, and another zero could have counted. Its energy hasn't been tested against measurement.", "The remaining notes are on the crystal's structure and ground state.", "r²SCAN can give a metal moments that are too large, or that the real one lacks, and can choose the wrong order."], "structure": {"cell": {"a": 4.278, "c": 13.083}, "sites": [["Ti", "2a", 0, 0, 0], ["Ti", "8g", 0, 0.5, 0.1415], ["Mn", "4e", 0, 0, 0.2476], ["Ga", "2b", 0, 0, 0.5]], "relaxed_in": "r²SCAN", "starting_structure": "a guess, made by putting other elements into another crystal's structure, and relaxing or resizing it with learned potentials"}, "values": {"unscreened_plasma_energy_of_free_electrons_eV": 2.38, "least_unscreened_plasma_energy_over_polarisations_eV": 2.16, "polarisation_of_plasmon_and_onset": "across c", "lowest_plasmon_eV": 16.17, "interband_onset_eV": null, "reflectance_percent": {"450 nm": 53, "550 nm": 55, "633 nm": 54, "650 nm": 55}, "permittivity_at_633_nm": {"ε1": 6.6, "ε2": 26}, "dip_in_reflectance": {"wavelength_nm": 430, "reflectance_percent": 52}, "interband_ε2": {"0.5 eV": 39, "0.75 eV": 39, "1 eV": 30, "1.25 eV": 31, "1.5 eV": 35, "2 eV": 25, "3 eV": 21, "5 eV": 8.4}, "colour_CIELAB": {"L*": 79, "a*": -2, "b*": 2, "C*": 2}, "sunlight_absorbed_by_an_opaque_piece_percent": 44, "daylight_through_a_10_nm_film_percent": 17, "width_of_hyperbolic_range_eV": 0.0, "absorption_of_a_small_sphere_in_water_um2_per_um3": {"400 to 700 nm": 10, "700 to 1350 nm": 3.4}, "mean_interband_ε2_from_800_to_2500_nm": 35}, "ground_state": {"method": "r²SCAN", "program": "dft", "energy_above_hull_meV_per_atom": 20, "magnetic_order": "ferrimagnetic"}, "notes_on_the_results": {"notes": ["The free electrons' plasma energy is 2.38 eV (2.5 across c and 2.2 along c). The plasmon is given for light polarised across c, where the crystal conducts best. That polarisation's ε₁ first rises through zero at 0.36 eV, but with an ε₂ of 51 that is too damped to count as a plasmon. The lowest zero that is sharp, or has little loss, is the plasmon at 16.17 eV.", "For light polarised across c, the ε₂ of the transitions between bands is already over 1 at 0.3 eV, the lowest energy that is looked at, so no onset is given. A clear window, in which it stays under 1 just above the plasmon, is looked for only where the plasmon lies under 5 eV.", "At 633 nm, depending on the polarisation, it reflects 57% across c and 50% along c, a contrast of 7 points.", "The absorption of a small sphere of it in water has no strong, clear peak between 0.5 and 5 eV, but rises to 56 μm² per μm³ by 5 eV. The sphere's plasmon needs ε₁ near −3.5 and a small ε₂.", "From 3.22 eV to 3.35 eV, ε₁ is negative for one polarisation and positive for another, and that is the widest of several such stretches. But to count as hyperbolic it has to be larger in size than ε₂ in both, and no such range is 0.05 eV wide. Within that stretch it comes nearest at 3.32 eV, where ε is 0.83 + 23i across c and −0.68 + 22i along c."]}, "run_times": {"this_property": ["r²SCAN single point with independent-particle optics (8 atoms, 800 k-points, 400-point k-mesh for the optics, 126 bands, k·p interpolation between the k-points, spin-polarised): 2.2 min on 4 vCPUs (AMD EPYC)."]}}